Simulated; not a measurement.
{"property": "hyperfine couplings of a paramagnetic defect, as ESR and ENDOR would see them", "host": "α-quartz SiO₂", "formula": "SiO2", "defect": "an interstitial Li", "symbol": "Li_i", "charge": 0, "spin_S": "1/2", "method": "Every coupling is calculated by DFT, and not measured, in the plane-wave PAW program VASP 6.6.1 (a patched build), with the tensors as in Szász, Hornos, Marsman and Gali (Phys. Rev. B 88, 075202). Each is under its method's name: the screened hybrid HSE06; DD-PBE0, an unscreened hybrid with a share of 1/ε∞ = 0.417 of exact exchange (with ε∞ from r²SCAN in our DFT code); the meta-GGA r²SCAN; or the GGA PBEsol. With less exact exchange a trapped carrier tends to spread further. The cell has 144 sites, on r²SCAN's lattice from our DFT code, with the Γ point alone, a cutoff of 435 eV and the PAW files Li_sv_GW, O and Si_GW. The starting structure and the spin came from an earlier search over sites, shapes and spins, in r²SCAN and HSE06 in our DFT code. HSE06 relaxed it at that spin, aiming at forces under 0.05 eV/Å. Each method was then made self-consistent at that one structure and spin, from HSE06's orbitals. The contact term includes VASP's perturbative term for the core's polarisation at O, which VASP finds with a GGA's potential in every method. It leaves out the frozen core's polarisation at Si. The calculation is scalar-relativistic, with no spin–orbit coupling, and so has no g shift and no orbital term. It has no vibrations either. Nuclear spins, moments and abundances are from EasySpin's table, after Stone (IAEA INDC(NDS)-0658 and 0650).", "lab_check": "For nuclei other than transition-metal guests' own, the method passed its check against 73 measured couplings of 45 centres: HSE06's median error in a coupling's size was 7%, with 65 within 30%. DD-PBE0's was 7%, r²SCAN's 10% and PBEsol's 19%. HSE06's median error in 16 measured quadrupole couplings' sizes was 8%, and 58 of 71 centres had the point group of their source's model. Signs weren't checked, and many of the measured values were read from abstracts or from others' tables. Another 8 measured centres have no finished calculation. This centre was among the measured ones, and HSE06's error in size was -9% for the coupling of Si that it puts at 1031 MHz. Its source's model has the point group C2, so this structure isn't quite the measured one.", "known_error": "In tests in HSE06 on a few centres, the largest coupling of the atom with the most spin changed by up to 7% in a cell twice as large (5 centres, in SiC, AlN, Si₃N₄ and HfO₂), by up to 3% with a higher cutoff and finer grids (9 centres), and by under 1% when relaxed further (10). In the first two of those tests, weaker couplings changed by up to 11% and 6%. All of those were at the Γ point. For five more centres in smaller cells of InGaZnO₄, In₂O₃ and ZnO, three of them at a mean-value point, the higher cutoff and finer grids changed none by over 4%. In narrower gaps the spin reaches further, and the errors are larger: for Se⁺ in Si, in PBEsol, 512 sites on a mesh changed the nearest Si's coupling by about 20%, and a weaker one by over a factor of two. Each PAW file was tested on a few small radicals or free ions, against all-electron X2C in PySCF in the same functional, with the coupling's operator by our own code. Each isotope below has VASP's error in a for the worst test with s-like spin, and for the worst with pure p or d spin, whose a comes from polarisation alone, where there was such a test. Those errors are percentages of the all-electron HSE06 value, and a positive one lies on the side away from zero. With p or d spin, much of r²SCAN's and PBEsol's difference from HSE06 in a is this error in the core's treatment, so b and the atoms' spins compare the functionals more fairly. The field gradients weren't tested in that way. Quadrupole couplings of B, Zn, Ga, Ge and In may be somewhat off. Searching 61 defects again, with three times the random moves, found a lower state at 7 of their 183 stable charges (4%).", "definitions": "Couplings are for H = S·A·I, with the state's whole spin S, and include the sign of the isotope's magnetic moment. The isotropic part a is the contact term. The axial part b is half of the dipolar principal value of largest size, so an axial tensor has a + 2b along its axis and a − b across it. At g = 2, 28.0 MHz splits a line by 1 mT. Vzz is the electric field gradient's principal value of largest size, and η is |Vxx − Vyy|/|Vzz|. In the methods other than HSE06, b and Vzz are from the principal values whose axes lie nearest to HSE06's. An atom's spin is the net spin, in electrons, of all the space that is nearer to it than to any other atom, so a vacancy's is shared among its neighbours. The parts by angular momentum are those within its PAW sphere, which misses much of a diffuse orbital and can take in some of a neighbour's. Places are in Å from the defect's middle. They and the axes are in the Cartesian frame of the primitive cell below. A small v is a vacancy.", "notes": ["In the search this charge was never the lowest, at any Fermi level in the gap, so it would be seen only out of equilibrium, as after light or irradiation.", "The quadrupole coupling of Li may be somewhat too large. "], "structure_in_HSE06": {"in_words": "One Li lies between the sites, with 4 O at 1.82 to 2.03 Å and 1 Si at 2.58 Å.", "atoms_as_element_x_y_z_spin": ["Li 0.00 0.00 0.00 0.01", "O -1.25 -0.78 1.07 0.12", "O -1.54 0.73 -0.75 0.01", "O 1.55 -1.04 -0.51 0.00", "O 1.50 1.10 0.79 0.00", "Si -2.64 0.12 0.46 0.52"]}, "spin_on_all_atoms_by_element": {"HSE06": {"Li": 0.01, "O": 0.44, "Si": 0.55}, "DD-PBE0": {"Li": 0.01, "O": 0.43, "Si": 0.56}, "r²SCAN": {"Li": 0.01, "O": 0.45, "Si": 0.55}, "PBEsol": {"Li": 0.01, "O": 0.48, "Si": 0.52}}, "isotopes": {"⁷Li": {"I": "3/2", "γ/2π_MHz/T": 16.548, "Q_barn": -0.04, "natural_abundance_percent": 92.41, "tests_on_radicals": {"with s-like spin": {"all_electron_a_in_HSE06_MHz": 385, "VASP's_error_percent": {"HSE06": -5, "r²SCAN": -7, "PBEsol": -4}}}}, "²⁹Si": {"I": "1/2", "γ/2π_MHz/T": -8.465, "natural_abundance_percent": 4.6832, "tests_on_radicals": {"with s-like spin": {"all_electron_a_in_HSE06_MHz": -416, "VASP's_error_percent": {"HSE06": 1, "r²SCAN": -5, "PBEsol": 2}}, "with pure p spin": {"all_electron_a_in_HSE06_MHz": -145, "VASP's_error_percent": {"HSE06": 3, "r²SCAN": -15, "PBEsol": 8}}, "VASP's_error_in_b_in_HSE06_percent": -1}}, "¹⁷O": {"I": "5/2", "γ/2π_MHz/T": -5.774, "Q_barn": -0.0256, "natural_abundance_percent": 0.038, "tests_on_radicals": {"with s-like spin": {"all_electron_a_in_HSE06_MHz": -275, "VASP's_error_percent": {"HSE06": 3, "r²SCAN": 15, "PBEsol": 6}}, "with pure p spin": {"all_electron_a_in_HSE06_MHz": -58.8, "VASP's_error_percent": {"HSE06": 5, "r²SCAN": 69, "PBEsol": 19}}, "VASP's_error_in_b_in_HSE06_percent": 2}}}, "about_the_shells": "No symmetry was imposed on the runs. The approximate point group has those of the crystal's operations that keep the nearby atoms within 0.07 Å (0.2 Å in a flexible network, if its bonds match), and the main spins and their couplings within 15%, in HSE06 or on a mesh if one was run. Spins and tensors are averaged over it, since the supercell and its k-point often have less symmetry than the defect. Where they split like nuclei by more than that, the group found is too low. A shell is the nuclei of one element that lie about as far from the defect's middle and whose principal values match within about 5% of the largest, by symmetry or by chance. Its values are their mean, and its place, neighbours and axis are those of one of them. Only the defect's own atoms, those with the most spin and the most strongly coupled are given, and none that lies nearly as close to the defect's image in the next cell. The values are for one frozen structure, whose spin can be gathered on fewer atoms than ESR finds. A real centre that hops or tunnels between like distortions shows their average, and one on another of the host's sites may differ.", "approximate_point_group": "C1", "shells": [{"nucleus": "⁷Li", "count": 1, "role": "the defect's own", "place_Å": "0.00 0.00 0.00", "from_the_nearest_atom_with_the_most_spin_Å": 2.68, "neighbours": "4 O at 1.82 to 2.03 Å and 1 Si at 2.58 Å", "spin_on_each_atom": {"HSE06": 0.006, "DD-PBE0": 0.005, "r²SCAN": 0.006, "PBEsol": 0.008}, "isotropic_a_MHz": {"HSE06": 2.72, "DD-PBE0": 2.22, "PBEsol": 4.26}, "axial_b_MHz": {"HSE06": 0.85, "DD-PBE0": 0.88, "r²SCAN": 0.83, "PBEsol": 0.76}, "principal_values_in_HSE06_MHz": [4.42, 2.22, 1.52], "axis_of_b_in_HSE06": "0.85 0.14 -0.52", "quadrupole_coupling_eQVzz/h_MHz": {"HSE06": -0.12, "DD-PBE0": -0.12, "r²SCAN": -0.12, "PBEsol": -0.12}}, {"nucleus": "²⁹Si", "count": 1, "role": "the one with the most spin in HSE06", "place_Å": "-2.64 0.12 0.46", "neighbours": "4 O at 1.65 to 1.76 Å", "spin_on_each_atom": {"HSE06": 0.517, "DD-PBE0": 0.532, "r²SCAN": 0.51, "PBEsol": 0.464}, "spin_in_its_sphere_in_HSE06": {"s": 0.108, "p": 0.105, "d": 0.028}, "isotropic_a_MHz": {"HSE06": -1031, "DD-PBE0": -1050, "r²SCAN": -1013, "PBEsol": -944}, "axial_b_MHz": {"HSE06": -39.5, "DD-PBE0": -41.7, "r²SCAN": -39.2, "PBEsol": -33.5}, "principal_values_in_HSE06_MHz": [-1110, -995, -988], "axis_of_b_in_HSE06": "-0.15 -0.05 0.99"}, {"nucleus": "¹⁷O", "count": 1, "place_Å": "-1.25 -0.78 1.07", "from_the_nearest_atom_with_the_most_spin_Å": 1.76, "neighbours": "2 Si at 1.60 to 1.76 Å and 1 Li at 1.82 Å", "spin_on_each_atom": {"HSE06": 0.122, "DD-PBE0": 0.124, "r²SCAN": 0.121, "PBEsol": 0.117}, "spin_in_its_sphere_in_HSE06": {"s": 0.018, "p": 0.062}, "isotropic_a_MHz": {"HSE06": -176, "DD-PBE0": -177, "r²SCAN": -179, "PBEsol": -171}, "core's_part_of_a_in_HSE06_MHz": 8.31, "axial_b_MHz": {"HSE06": -14.1, "DD-PBE0": -14.6, "r²SCAN": -14.2, "PBEsol": -12.7}, "principal_values_in_HSE06_MHz": [-204, -162, -161], "axis_of_b_in_HSE06": "0.82 -0.50 -0.28", "quadrupole_coupling_eQVzz/h_MHz": {"HSE06": -4.5, "DD-PBE0": -4.57, "r²SCAN": -4.28, "PBEsol": -4.32}, "η_in_HSE06": 0.54}, {"nucleus": "¹⁷O", "count": 1, "place_Å": "-3.58 1.55 0.52", "from_the_nearest_atom_with_the_most_spin_Å": 1.71, "neighbours": "2 Si at 1.62 to 1.71 Å", "spin_on_each_atom": {"HSE06": 0.145, "DD-PBE0": 0.146, "r²SCAN": 0.143, "PBEsol": 0.138}, "spin_in_its_sphere_in_HSE06": {"s": 0.012, "p": 0.098}, "isotropic_a_MHz": {"HSE06": -114, "DD-PBE0": -118, "r²SCAN": -118, "PBEsol": -108}, "core's_part_of_a_in_HSE06_MHz": 16.6, "axial_b_MHz": {"HSE06": -22.8, "DD-PBE0": -23.3, "r²SCAN": -22.7, "PBEsol": -20.7}, "principal_values_in_HSE06_MHz": [-160, -92.9, -90.5], "axis_of_b_in_HSE06": "-0.42 0.71 -0.57", "quadrupole_coupling_eQVzz/h_MHz": {"HSE06": -3.95, "DD-PBE0": -4.06, "r²SCAN": -3.65, "PBEsol": -3.64}, "η_in_HSE06": 0.75}, {"nucleus": "¹⁷O", "count": 1, "place_Å": "-3.49 -0.96 -0.46", "from_the_nearest_atom_with_the_most_spin_Å": 1.65, "neighbours": "2 Si at 1.60 to 1.65 Å", "spin_on_each_atom": {"HSE06": 0.033, "DD-PBE0": 0.032, "r²SCAN": 0.032, "PBEsol": 0.033}, "spin_in_its_sphere_in_HSE06": {"s": 0.007, "p": 0.013}, "isotropic_a_MHz": {"HSE06": -70.7, "DD-PBE0": -67.5, "r²SCAN": -73.3, "PBEsol": -75.9}, "core's_part_of_a_in_HSE06_MHz": 1.07, "axial_b_MHz": {"HSE06": -3.3, "DD-PBE0": -3.4, "r²SCAN": -3.31, "PBEsol": -2.99}, "principal_values_in_HSE06_MHz": [-77.3, -67.6, -67.2], "axis_of_b_in_HSE06": "0.19 0.24 0.95", "quadrupole_coupling_eQVzz/h_MHz": {"HSE06": -5.86, "DD-PBE0": -5.94, "r²SCAN": -5.62, "PBEsol": -5.62}, "η_in_HSE06": 0.12}, {"nucleus": "¹⁷O", "count": 1, "place_Å": "-4.53 -1.75 2.67", "from_the_nearest_atom_with_the_most_spin_Å": 3.46, "neighbours": "2 Si at 1.60 to 1.61 Å", "spin_on_each_atom": {"HSE06": 0.036, "DD-PBE0": 0.036, "r²SCAN": 0.036, "PBEsol": 0.036}, "spin_in_its_sphere_in_HSE06": {"s": 0.002, "p": 0.005}, "isotropic_a_MHz": {"HSE06": -19.0, "DD-PBE0": -17.6, "r²SCAN": -22.6, "PBEsol": -23.3}, "core's_part_of_a_in_HSE06_MHz": 0.59, "axial_b_MHz": {"HSE06": -1.39, "DD-PBE0": -1.44, "r²SCAN": -1.57, "PBEsol": -1.16}, "principal_values_in_HSE06_MHz": [-21.7, -17.6, -17.5], "axis_of_b_in_HSE06": "0.57 0.66 -0.48", "quadrupole_coupling_eQVzz/h_MHz": {"HSE06": -5.51, "DD-PBE0": -5.61, "r²SCAN": -5.26, "PBEsol": -5.21}, "η_in_HSE06": 0.11}, {"nucleus": "¹⁷O", "count": 1, "place_Å": "-2.07 2.59 2.55", "from_the_nearest_atom_with_the_most_spin_Å": 3.29, "neighbours": "2 Si at 1.61 to 1.63 Å", "spin_on_each_atom": {"HSE06": 0.027, "DD-PBE0": 0.026, "r²SCAN": 0.026, "PBEsol": 0.028}, "spin_in_its_sphere_in_HSE06": {"s": 0.002, "p": 0.008}, "isotropic_a_MHz": {"HSE06": -14.3, "DD-PBE0": -12.7, "r²SCAN": -15.8, "PBEsol": -19.4}, "core's_part_of_a_in_HSE06_MHz": 1.18, "axial_b_MHz": {"HSE06": -2.07, "DD-PBE0": -2.1, "r²SCAN": -2.25, "PBEsol": -1.95}, "principal_values_in_HSE06_MHz": [-18.4, -12.3, -12.1], "axis_of_b_in_HSE06": "0.10 0.92 0.37", "quadrupole_coupling_eQVzz/h_MHz": {"HSE06": -5.55, "DD-PBE0": -5.64, "r²SCAN": -5.29, "PBEsol": -5.25}, "η_in_HSE06": 0.19}, {"nucleus": "¹⁷O", "count": 1, "place_Å": "-1.54 0.73 -0.75", "from_the_nearest_atom_with_the_most_spin_Å": 1.75, "neighbours": "2 Si at 1.61 to 1.75 Å and 1 Li at 1.86 Å", "spin_on_each_atom": {"HSE06": 0.007, "DD-PBE0": 0.006, "r²SCAN": 0.007, "PBEsol": 0.009}, "spin_in_its_sphere_in_HSE06": {"s": 0.001, "p": 0.003}, "isotropic_a_MHz": {"HSE06": -11.7, "DD-PBE0": -9.52, "r²SCAN": -12.0, "PBEsol": -16.7}, "core's_part_of_a_in_HSE06_MHz": 0.25, "axial_b_MHz": {"HSE06": -1.01, "DD-PBE0": -0.97, "r²SCAN": -0.97, "PBEsol": -1.0}, "principal_values_in_HSE06_MHz": [-13.7, -10.8, -10.5], "axis_of_b_in_HSE06": "-0.49 0.06 0.87", "quadrupole_coupling_eQVzz/h_MHz": {"HSE06": -5.22, "DD-PBE0": -5.3, "r²SCAN": -5.01, "PBEsol": -4.98}, "η_in_HSE06": 0.08}], "agreement_between_methods": {"about": "Each is against HSE06. The overlap is 1 − Σ|s − s′|/Σ(|s| + |s′|) over all atoms, and is 1 where their spins are the same. The counts and the mean are over the shells above that have a principal value of 5 MHz or more in HSE06, and the mean is of the changes' sizes, in the principal value whose axis lies nearest to that of HSE06's largest.", "DD-PBE0": {"overlap_of_the_atoms'_spins": 0.98, "shells_with_the_same_sign_of_a": "7 of 7", "same_strongest_shell": true, "mean_change_in_the_largest_principal_value_percent": 6}, "r²SCAN": {"overlap_of_the_atoms'_spins": 0.99, "shells_with_the_same_sign_of_a": "7 of 7", "same_strongest_shell": true, "mean_change_in_the_largest_principal_value_percent": 6}, "PBEsol": {"overlap_of_the_atoms'_spins": 0.93, "shells_with_the_same_sign_of_a": "7 of 7", "same_strongest_shell": true, "mean_change_in_the_largest_principal_value_percent": 15}}, "host_crystal": {"space_group": "P3_221", "primitive_cell_Å": ["4.9192 0.0000 0.0000", "-2.4596 4.2602 0.0000", "0.0000 0.0000 5.4160"], "supercell_matrix": [[-2, 1, 0], [-2, -3, 0], [2, 1, 2]], "nearest_image_Å": 13}, "run_times": ["a rough start in PBEsol or PBEsol+U, an HSE06 relaxation, and the couplings in HSE06 and then in the three other methods, in VASP (145 atoms): 3,718 s on 16 vCPUs (AMD EPYC)."]}